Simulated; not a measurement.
{"formula": "BaPdGe2", "space_group": "R-3m", "property": "electric field gradients and quadrupole couplings", "method": {"name": "r²SCAN", "program": "our DFT code", "known_error": "In our tests on 74 crystals, 83 quadrupole couplings of various elements lay typically 10% from the measured ones, and within 25% four times in five, though small ones can be far off."}, "notes": ["The gradients are for atoms at rest. Vzz is the tensor's principal value of largest size. A coupling is the size of eQVzz/h, for the isotope's tabulated quadrupole moment Q (Stone, IAEA, INDC(NDS)-0833, 2021).", "The gradient at Pd is what is left of large parts that cancel. In our repeats of gradients over 0.3 × 10²¹ V/m² that passed our other checks, our DFT code's and VASP's sizes differed by over a quarter at 3 of 36 sites of Pd and 12 of 55 of Pt."], "caution": "Some of these results are doubtful; see the notes after them.", "structure": {"cell": {"a": 4.312, "c": 17.813}, "sites": [["Ba", "3a", 0, 0, 0], ["Pd", "3b", 0, 0, 0.5], ["Ge", "6c", 0, 0, 0.2079]], "relaxed_in": "r²SCAN", "starting_structure": "a calculated one from the Alexandria database"}, "values": {"sites": {"Ba": {"Vzz_1e21_V_per_m2": -1.92, "asymmetry": 0.0, "Vzz_axis": "along c (towards a neighbouring Ge)", "isotope": "137Ba", "quadrupole_coupling_size_MHz": 10.9, "highest_NQR_line_MHz": 5.46}, "Pd": {"Vzz_1e21_V_per_m2": 4.75, "asymmetry": 0.0, "isotope": "105Pd", "quadrupole_coupling_size_MHz": 75.7, "highest_NQR_line_MHz": 22.7}, "Ge": {"Vzz_1e21_V_per_m2": -1.44, "asymmetry": 0.0, "isotope": "73Ge", "quadrupole_coupling_size_MHz": 6.82, "highest_NQR_line_MHz": 1.14}}}, "ground_state": {"method": "r²SCAN", "program": "our DFT code", "energy_above_hull_meV_per_atom": 22, "magnetic_order": "none"}, "notes_on_the_results": {"notes": ["At Pd and Ge, a coarser mesh of k-points may change the gradient by up to a quarter, or by 0.04 × 10²¹ V/m² where it is small."]}, "run_times": {"this_property": ["Our DFT code, r²SCAN single point with electric field gradients, 2 runs (4 atoms): 13 s (5,324 k-points) and 43 s (12,800 k-points) on 16 vCPUs (Intel Xeon)."]}}